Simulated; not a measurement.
{"material": "amorphous Al₀.₈Si₀.₂O₁.₆ on SiGe", "family": "amorphous insulators on silicon, germanium and other cubic channels", "design": {"channel": "SiGe", "host": "Al", "guest": "Si", "share": 0.2, "nitrogen": 0}, "what": "one periodic stack of amorphous Al₀.₈Si₀.₂O₁.₆ and SiGe(001), with two interfaces", "formula": "Al44Ge44O104Si55", "method": "A stack is periodic, with two abrupt interfaces on SiGe(001), and has no native oxide, interlayer, hydrogen or fixed charge. The insulator has just enough extra anions to take the electrons of the faces' cut bonds. The channel is an unstrained, ordered cell of eight atoms, and not a random alloy. The insulator was melted and quenched between the faces by the learned potential PET-MAD, with every mass set to 25 u, under restraints that keep the channel whole, its back bonds free of anions, the anions apart and the film unpolarised. Then r²SCAN relaxed it for up to about eight steps at one k-point, with the channel's inner planes held, and lined up the two sides by the potentials at their atoms. The insulator's edges are medians over 6 cells of the glass alone, which PET-MAD quenched and r²SCAN relaxed. They are from PBE0 with 1/ε∞ of exact exchange, in one snapshot of PET-MAD's zero-point and 300 K vibrations. The channel's edges are HSE06's at r²SCAN's lattice, with the valence edge raised as spin–orbit coupling raises r²SCAN's. The code is our DFT code, but for the channel's lattice and spin–orbit shift and the glass's ε∞, which are VASP's.", "check_against_measurements": {"summary": "This method failed its check, against internal photoemission from one group on 12 channels and photoemission from seven groups on silicon. Between channels, a change in the insulator's conduction edge over the channel's valence edge was 0.68 eV off (root mean square), where 0.5 was allowed and predicting no change gives 0.70. A change of insulator was 0.69 eV off for electrons, against 0.64, and 0.87 for holes, against 0.92. Without silica, both were about twice as far off as predicting no change. Against internal photoemission, the conduction edges of insulators other than silica lay 0.5 eV too low on silicon, on average, and 0.5 eV too high on germanium. Barriers for holes were 0.7 eV too high on average, and Al₂O₃'s and HfO₂'s on silicon 0.9 to 2.3 eV too high. Nine of the alloy channels weren't compared, SiGe among them. The channel's gap, which the barrier for electrons subtracts, is unchecked, as are the density, the permittivity and the bonds.", "properties": {}}, "caveats": ["The potential feels no long-range field, and it sets where the ions near the interface end up, and so the interface's dipole. Melting eight pairs again in r²SCAN moved their mean barriers by up to 0.7 eV, and the standard errors leave that out.", "A stack has a gap if r²SCAN gives it over 0.3 eV at its one k-point. The others are averaged in, and the mean is unsound if they are the majority.", "By our own rule, a cell is partly crystallised if its cations' strongest Bragg peak is over half a perfect crystal's. Glassy ones have 0.15 to 0.4 of it, and some lie between.", "The hybrid's gaps of these glasses can miss those of real films by about 2 eV either way. Silica's is 9.9 eV against a measured 8.9 (Afanas'ev and Stesmans, 2000)."], "this_stack": {"electron_barrier_ev": 2.163, "hole_barrier_ev": 4.488, "r2scan_gap_at_one_k_point_ev": 0.848}, "mean_of_all_stacks": {"electron_barrier_ev": 2.455, "hole_barrier_ev": 4.197, "percent_with_a_gap": 60.0}, "partly_crystallised": false, "strongest_bragg_peak_of_the_cations": 0.197, "mean_atom_of_the_channel_faces": {"bonds_to_insulator_anions": 2.062, "bonds_to_insulator_cations": 0.062, "bonds_along_the_face": 0.0, "share_with_under_four_bonds": 0.062}, "largest_force_left_ev_angstrom": 0.065, "quench_ps": 13.8, "structure_from_learned_potential": {"lattice_angstrom": [[11.106, 0.0, 0.0], [0.0, 11.106, 0.0], [0.0, 0.0, 32.318]], "sites_fractional": [["Si", 0.0314, 0.0178, 0.4282], ["Ge", 0.2597, 0.2452, 0.4298], ["Si", 0.0747, 0.5065, 0.4513], ["Ge", 0.2282, 0.7373, 0.4215], ["Si", 0.5234, 0.0129, 0.4307], ["Ge", 0.7284, 0.2231, 0.4248], ["Si", 0.5033, 0.4851, 0.4322], ["Ge", 0.7773, 0.7499, 0.4256], ["Si", 0.1246, 0.3818, 0.3924], ["Ge", 0.3919, 0.1211, 0.386], ["Si", 0.12, 0.8818, 0.3819], ["Ge", 0.3916, 0.624, 0.3881], ["Si", 0.6209, 0.373, 0.3849], ["Ge", 0.8888, 0.1248, 0.3867], ["Si", 0.6288, 0.8727, 0.3888], ["Ge", 0.8992, 0.6014, 0.3885], ["Si", 0.0062, 0.2572, 0.3454], ["Ge", 0.2523, 0.0047, 0.3432], ["Si", 0.9983, 0.748, 0.3432], ["Ge", 0.2514, 0.5015, 0.346], ["Si", 0.5028, 0.2515, 0.3424], ["Ge", 0.7522, 0.0007, 0.3446], ["Si", 0.5071, 0.7525, 0.3443], ["Ge", 0.7479, 0.5038, 0.3442], ["Si", 0.1223, 0.125, 0.3007], ["Ge", 0.3778, 0.375, 0.3007], ["Si", 0.1223, 0.625, 0.3007], ["Ge", 0.3778, 0.875, 0.3007], ["Si", 0.6223, 0.125, 0.3007], ["Ge", 0.8778, 0.375, 0.3007], ["Si", 0.6223, 0.625, 0.3007], ["Ge", 0.8778, 0.875, 0.3007], ["Si", 0.0027, 0.0, 0.2577], ["Ge", 0.2472, 0.25, 0.2577], ["Si", 0.0027, 0.5, 0.2577], ["Ge", 0.2472, 0.75, 0.2577], ["Si", 0.5027, 0.0, 0.2577], ["Ge", 0.7472, 0.25, 0.2577], ["Si", 0.5027, 0.5, 0.2577], ["Ge", 0.7472, 0.75, 0.2577], ["Si", 0.1223, 0.375, 0.2148], ["Ge", 0.3778, 0.125, 0.2148], ["Si", 0.1223, 0.875, 0.2148], ["Ge", 0.3778, 0.625, 0.2148], ["Si", 0.6223, 0.375, 0.2148], ["Ge", 0.8778, 0.125, 0.2148], ["Si", 0.6223, 0.875, 0.2148], ["Ge", 0.8778, 0.625, 0.2148], ["Si", 0.0027, 0.25, 0.1718], ["Ge", 0.2472, 0.0, 0.1718], ["Si", 0.0027, 0.75, 0.1718], ["Ge", 0.2472, 0.5, 0.1718], ["Si", 0.5027, 0.25, 0.1718], ["Ge", 0.7472, 0.0, 0.1718], ["Si", 0.5027, 0.75, 0.1718], ["Ge", 0.7472, 0.5, 0.1718], ["Si", 0.1223, 0.125, 0.1289], ["Ge", 0.3778, 0.375, 0.1289], ["Si", 0.1223, 0.625, 0.1289], ["Ge", 0.3778, 0.875, 0.1289], ["Si", 0.6223, 0.125, 0.1289], ["Ge", 0.8778, 0.375, 0.1289], ["Si", 0.6223, 0.625, 0.1289], ["Ge", 0.8778, 0.875, 0.1289], ["Si", 0.003, 0.0041, 0.087], ["Ge", 0.2488, 0.2483, 0.0856], ["Si", 0.006, 0.497, 0.0848], ["Ge", 0.2557, 0.7439, 0.0843], ["Si", 0.5076, 0.9965, 0.0833], ["Ge", 0.7463, 0.2483, 0.082], ["Si", 0.5066, 0.4962, 0.0878], ["Ge", 0.7484, 0.7449, 0.0849], ["Si", 0.1237, 0.3703, 0.041], ["Ge", 0.3821, 0.1277, 0.0423], ["Si", 0.1281, 0.8818, 0.047], ["Ge", 0.4054, 0.6286, 0.0414], ["Si", 0.6117, 0.3759, 0.0401], ["Ge", 0.8876, 0.1253, 0.04], ["Si", 0.6243, 0.8623, 0.039], ["Ge", 0.8891, 0.6274, 0.0419], ["Si", 0.0241, 0.2347, 0.9951], ["Ge", 0.2307, 0.0233, 0.0011], ["Si", 0.0147, 0.7646, 0.0032], ["Ge", 0.2794, 0.4777, 0.0023], ["Si", 0.4805, 0.2611, 0.9956], ["Ge", 0.7935, 0.9591, 0.0014], ["Si", 0.5253, 0.7461, 0.9833], ["Ge", 0.7349, 0.5204, 0.0005], ["O", 0.2601, 0.2589, 0.4881], ["O", 0.6965, 0.1035, 0.7358], ["O", 0.1546, 0.7733, 0.9067], ["O", 0.3678, 0.3417, 0.9723], ["Si", 0.3914, 0.1338, 0.6563], ["Al", 0.3356, 0.4141, 0.5013], ["O", 0.6808, 0.9294, 0.6674], ["O", 0.287, 0.2057, 0.8949], ["O", 0.1466, 0.9744, 0.6075], ["O", 0.2694, 0.6204, 0.6885], ["O", 0.9468, 0.4858, 0.4736], ["O", 0.7757, 0.2845, 0.4711], ["Si", 0.0973, 0.8537, 0.8721], ["Si", 0.4359, 0.9301, 0.7764], ["O", 0.5811, 0.8139, 0.8678], ["O", 0.9195, 0.3462, 0.5472], ["Al", 0.7941, 0.8032, 0.7525], ["O", 0.7891, 0.7562, 0.9068], ["O", 0.0881, 0.7885, 0.6602], ["O", 0.6694, 0.3509, 0.6984], ["O", 0.7277, 0.4391, 0.5329], ["O", 0.3327, 0.1774, 0.613], ["Al", 0.5146, 0.3321, 0.8602], ["O", 0.3793, 0.733, 0.974], ["Al", 0.1865, 0.1375, 0.6063], ["O", 0.2437, 0.3832, 0.7532], ["O", 0.7967, 0.48, 0.947], ["O", 0.9686, 0.2992, 0.955], ["O", 0.52, 0.5295, 0.6704], ["Al", 0.1824, 0.7414, 0.7013], ["O", 0.5042, 0.5802, 0.8272], ["O", 0.7591, 0.2382, 0.9041], ["O", 0.5738, 0.5896, 0.5564], ["O", 0.7293, 0.7015, 0.8177], ["O", 0.415, 0.8121, 0.5413], ["Al", 0.4028, 0.6379, 0.665], ["Al", 0.8677, 0.8999, 0.5044], ["O", 0.008, 0.6276, 0.8257], ["O", 0.4073, 0.9812, 0.8802], ["O", 0.3715, 0.7, 0.8968], ["O", 0.6419, 0.6398, 0.9723], ["O", 0.5233, 0.1818, 0.6666], ["Al", 0.8481, 0.3915, 0.4975], ["Al", 0.6549, 0.1345, 0.9244], ["Al", 0.871, 0.7152, 0.8538], ["O", 0.6562, 0.1602, 0.8233], ["O", 0.6595, 0.0148, 0.8864], ["Al", 0.6219, 0.8267, 0.8163], ["Al", 0.1799, 0.0009, 0.8159], ["O", 0.2696, 0.7682, 0.4748], ["O", 0.1538, 0.9961, 0.8738], ["O", 0.2003, 0.3931, 0.8734], ["O", 0.4781, 0.9674, 0.7299], ["Si", 0.0578, 0.9219, 0.6472], ["O", 0.0853, 0.197, 0.645], ["O", 0.8315, 0.5207, 0.6994], ["O", 0.8396, 0.1441, 0.6734], ["O", 0.7972, 0.7795, 0.4775], ["O", 0.432, 0.4319, 0.893], ["Al", 0.5878, 0.5848, 0.6175], ["Al", 0.6911, 0.8806, 0.913], ["O", 0.9111, 0.854, 0.9833], ["O", 0.1322, 0.2021, 0.5601], ["Al", 0.7699, 0.2622, 0.8459], ["O", 0.9233, 0.9434, 0.6299], ["Si", 0.4093, 0.9031, 0.6912], ["O", 0.9017, 0.3538, 0.8645], ["O", 0.0988, 0.6475, 0.4385], ["O", 0.896, 0.6885, 0.7525], ["Al", 0.5419, 0.4394, 0.7139], ["Al", 0.7792, 0.0187, 0.6957], ["O", 0.9131, 0.1412, 0.584], ["Al", 0.9396, 0.4762, 0.8297], ["O", 0.3109, 0.9864, 0.7883], ["O", 0.6148, 0.5767, 0.8918], ["O", 0.671, 0.7059, 0.6361], ["O", 0.8775, 0.9234, 0.726], ["O", 0.3457, 0.5676, 0.5272], ["O", 0.1782, 0.4974, 0.4889], ["O", 0.1203, 0.6946, 0.9793], ["O", 0.4388, 0.9621, 0.4665], ["O", 0.0606, 0.0313, 0.779], ["O", 0.0653, 0.2448, 0.7365], ["O", 0.2856, 0.9804, 0.9525], ["Si", 0.6428, 0.7915, 0.6746], ["O", 0.4018, 0.9873, 0.6514], ["Al", 0.8643, 0.3492, 0.9191], ["Al", 0.7718, 0.4214, 0.6654], ["Al", 0.9271, 0.2012, 0.6367], ["O", 0.7402, 0.0009, 0.9517], ["O", 0.6797, 0.7524, 0.7206], ["Al", 0.2184, 0.6487, 0.5103], ["O", 0.4864, 0.7805, 0.6776], ["O", 0.8692, 0.1719, 0.8056], ["O", 0.654, 0.3883, 0.84], ["O", 0.0422, 0.3619, 0.8006], ["O", 0.9847, 0.91, 0.5456], ["Al", 0.4539, 0.8372, 0.8981], ["Si", 0.8919, 0.5476, 0.7436], ["O", 0.3854, 0.41, 0.448], ["O", 0.0812, 0.0045, 0.6913], ["O", 0.5266, 0.1971, 0.8864], ["O", 0.2624, 0.6307, 0.7907], ["Al", 0.1638, 0.1315, 0.5022], ["O", 0.4813, 0.3809, 0.525], ["Al", 0.5447, 0.0684, 0.8543], ["O", 0.7448, 0.912, 0.7913], ["O", 0.6252, 0.1101, 0.4439], ["Al", 0.8754, 0.9767, 0.5795], ["O", 0.2531, 0.5216, 0.9474], ["O", 0.9559, 0.847, 0.8628], ["Si", 0.1023, 0.3852, 0.755], ["O", 0.1496, 0.0986, 0.4455], ["O", 0.8732, 0.3483, 0.6285], ["Al", 0.2988, 0.3867, 0.9189], ["O", 0.2243, 0.9872, 0.5216], ["O", 0.8277, 0.5627, 0.8677], ["Si", 0.9882, 0.2139, 0.5477], ["Al", 0.2459, 0.692, 0.9419], ["Al", 0.4145, 0.635, 0.7862], ["O", 0.4596, 0.5114, 0.7539], ["O", 0.1007, 0.7842, 0.7474], ["Al", 0.7413, 0.6099, 0.9191], ["Al", 0.2807, 0.0477, 0.9047], ["Al", 0.0235, 0.192, 0.7925], ["O", 0.7707, 0.9642, 0.5407], ["O", 0.1563, 0.8364, 0.8252], ["Al", 0.8002, 0.4023, 0.5823], ["O", 0.585, 0.5286, 0.4729], ["O", 0.5356, 0.9787, 0.8088], ["O", 0.2913, 0.1609, 0.6924], ["O", 0.1258, 0.1368, 0.9815], ["O", 0.5553, 0.8377, 0.9428], ["Al", 0.3488, 0.8896, 0.5023], ["O", 0.0028, 0.1663, 0.502], ["O", 0.1698, 0.1788, 0.8226], ["Al", 0.4639, 0.5838, 0.88], ["O", 0.5719, 0.1892, 0.9668], ["O", 0.8383, 0.4803, 0.7851], ["O", 0.6983, 0.4681, 0.6171], ["Al", 0.4298, 0.6692, 0.5588], ["O", 0.2845, 0.8588, 0.7078], ["Al", 0.138, 0.1586, 0.6964], ["Al", 0.1264, 0.7026, 0.7962], ["Al", 0.1368, 0.8881, 0.556], ["Si", 0.5843, 0.4811, 0.522], ["Si", 0.248, 0.2735, 0.851], ["Al", 0.3867, 0.3699, 0.7711], ["Al", 0.5997, 0.2097, 0.712], ["Al", 0.675, 0.5538, 0.839], ["O", 0.1621, 0.7379, 0.5486], ["O", 0.4308, 0.6394, 0.6117], ["O", 0.9579, 0.9485, 0.4629], ["O", 0.0345, 0.5, 0.7358], ["O", 0.3799, 0.3069, 0.8236], ["O", 0.4923, 0.297, 0.7398], ["Al", 0.7425, 0.0758, 0.7882], ["O", 0.4777, 0.7854, 0.7835], ["Al", 0.0322, 0.9266, 0.7389]]}, "structure_after_r2scan": {"lattice_angstrom": [[11.106, 0.0, 0.0], [0.0, 11.106, 0.0], [0.0, 0.0, 32.318]], "sites_fractional": [["Si", 0.0264, 0.0142, 0.4273], ["Ge", 0.2558, 0.2349, 0.4296], ["Si", 0.0775, 0.4922, 0.4565], ["Ge", 0.2329, 0.7397, 0.4228], ["Si", 0.5249, 0.0135, 0.4314], ["Ge", 0.7285, 0.2244, 0.4247], ["Si", 0.4972, 0.4823, 0.4319], ["Ge", 0.7809, 0.7437, 0.4248], ["Si", 0.1266, 0.3795, 0.3948], ["Ge", 0.391, 0.1174, 0.3859], ["Si", 0.1163, 0.8752, 0.3824], ["Ge", 0.3918, 0.6259, 0.3885], ["Si", 0.6196, 0.3717, 0.3853], ["Ge", 0.8879, 0.127, 0.3865], ["Si", 0.629, 0.8695, 0.3899], ["Ge", 0.9063, 0.5952, 0.3882], ["Si", 0.0065, 0.2587, 0.3456], ["Ge", 0.2498, 0.0008, 0.3433], ["Si", 0.9951, 0.7452, 0.3426], ["Ge", 0.2502, 0.5004, 0.3468], ["Si", 0.5012, 0.2502, 0.3422], ["Ge", 0.7516, 0.9995, 0.3448], ["Si", 0.5071, 0.7533, 0.3439], ["Ge", 0.7481, 0.5035, 0.3444], ["Si", 0.1223, 0.125, 0.3007], ["Ge", 0.3778, 0.375, 0.3007], ["Si", 0.1223, 0.625, 0.3007], ["Ge", 0.3778, 0.875, 0.3007], ["Si", 0.6223, 0.125, 0.3007], ["Ge", 0.8778, 0.375, 0.3007], ["Si", 0.6223, 0.625, 0.3007], ["Ge", 0.8778, 0.875, 0.3007], ["Si", 0.0027, 0.0, 0.2577], ["Ge", 0.2472, 0.25, 0.2577], ["Si", 0.0027, 0.5, 0.2577], ["Ge", 0.2472, 0.75, 0.2577], ["Si", 0.5027, 0.0, 0.2577], ["Ge", 0.7472, 0.25, 0.2577], ["Si", 0.5027, 0.5, 0.2577], ["Ge", 0.7472, 0.75, 0.2577], ["Si", 0.1223, 0.375, 0.2148], ["Ge", 0.3778, 0.125, 0.2148], ["Si", 0.1223, 0.875, 0.2148], ["Ge", 0.3778, 0.625, 0.2148], ["Si", 0.6223, 0.375, 0.2148], ["Ge", 0.8778, 0.125, 0.2148], ["Si", 0.6223, 0.875, 0.2148], ["Ge", 0.8778, 0.625, 0.2148], ["Si", 0.0027, 0.25, 0.1718], ["Ge", 0.2472, 0.0, 0.1718], ["Si", 0.0027, 0.75, 0.1718], ["Ge", 0.2472, 0.5, 0.1718], ["Si", 0.5027, 0.25, 0.1718], ["Ge", 0.7472, 0.0, 0.1718], ["Si", 0.5027, 0.75, 0.1718], ["Ge", 0.7472, 0.5, 0.1718], ["Si", 0.1223, 0.125, 0.1289], ["Ge", 0.3778, 0.375, 0.1289], ["Si", 0.1223, 0.625, 0.1289], ["Ge", 0.3778, 0.875, 0.1289], ["Si", 0.6223, 0.125, 0.1289], ["Ge", 0.8778, 0.375, 0.1289], ["Si", 0.6223, 0.625, 0.1289], ["Ge", 0.8778, 0.875, 0.1289], ["Si", 0.001, 0.005, 0.0874], ["Ge", 0.2469, 0.2494, 0.0858], ["Si", 0.0026, 0.4991, 0.0852], ["Ge", 0.255, 0.7443, 0.0845], ["Si", 0.5059, 0.9972, 0.0838], ["Ge", 0.745, 0.2484, 0.0829], ["Si", 0.5038, 0.498, 0.0877], ["Ge", 0.7454, 0.7462, 0.0851], ["Si", 0.1186, 0.3711, 0.0416], ["Ge", 0.3767, 0.1246, 0.0425], ["Si", 0.1235, 0.8794, 0.0477], ["Ge", 0.4004, 0.6251, 0.0409], ["Si", 0.6077, 0.3731, 0.0408], ["Ge", 0.8816, 0.1244, 0.0403], ["Si", 0.6189, 0.8624, 0.0391], ["Ge", 0.8829, 0.626, 0.0417], ["Si", 0.0174, 0.2352, 0.9969], ["Ge", 0.2216, 0.0219, 0.0022], ["Si", 0.0075, 0.7646, 0.004], ["Ge", 0.2748, 0.4754, 0.0029], ["Si", 0.4752, 0.2593, 0.9969], ["Ge", 0.7869, 0.9578, 0.0024], ["Si", 0.5121, 0.7407, 0.986], ["Ge", 0.7273, 0.5174, 0.0017], ["O", 0.2631, 0.2466, 0.4872], ["O", 0.683, 0.1007, 0.7366], ["O", 0.1417, 0.7654, 0.9056], ["O", 0.3617, 0.3396, 0.9733], ["Si", 0.378, 0.1283, 0.6573], ["Al", 0.3273, 0.4106, 0.501], ["O", 0.6638, 0.924, 0.6693], ["O", 0.2747, 0.1984, 0.8949], ["O", 0.1359, 0.9714, 0.6076], ["O", 0.2522, 0.6156, 0.6862], ["O", 0.9427, 0.4857, 0.475], ["O", 0.7718, 0.2847, 0.4718], ["Si", 0.0837, 0.8473, 0.8717], ["Si", 0.4227, 0.9244, 0.7779], ["O", 0.5683, 0.809, 0.8695], ["O", 0.9094, 0.3455, 0.5478], ["Al", 0.7781, 0.7983, 0.7529], ["O", 0.7774, 0.75, 0.9078], ["O", 0.0727, 0.7852, 0.6596], ["O", 0.6538, 0.3494, 0.698], ["O", 0.7173, 0.4379, 0.5334], ["O", 0.3203, 0.1738, 0.6142], ["Al", 0.5025, 0.324, 0.8609], ["O", 0.3674, 0.7393, 0.971], ["Al", 0.1746, 0.1351, 0.6062], ["O", 0.2302, 0.3775, 0.7544], ["O", 0.7856, 0.4754, 0.9479], ["O", 0.958, 0.2962, 0.9566], ["O", 0.5021, 0.5237, 0.6691], ["Al", 0.1661, 0.736, 0.7004], ["O", 0.492, 0.5728, 0.8272], ["O", 0.7496, 0.2326, 0.9049], ["O", 0.5636, 0.5906, 0.5559], ["O", 0.715, 0.6968, 0.8187], ["O", 0.4112, 0.82, 0.5437], ["Al", 0.386, 0.6324, 0.6628], ["Al", 0.8626, 0.8952, 0.5033], ["O", 0.9957, 0.6217, 0.826], ["O", 0.3971, 0.9738, 0.8825], ["O", 0.359, 0.6926, 0.8962], ["O", 0.6325, 0.6346, 0.974], ["O", 0.5096, 0.1758, 0.6679], ["Al", 0.8399, 0.394, 0.4981], ["Al", 0.6463, 0.1286, 0.9256], ["Al", 0.8564, 0.7102, 0.8548], ["O", 0.643, 0.1548, 0.8247], ["O", 0.6492, 0.0093, 0.8875], ["Al", 0.6081, 0.8215, 0.818], ["Al", 0.1647, 0.9963, 0.8158], ["O", 0.2759, 0.7828, 0.4742], ["O", 0.1413, 0.9891, 0.8736], ["O", 0.1881, 0.3872, 0.8744], ["O", 0.4628, 0.9597, 0.731], ["Si", 0.0448, 0.919, 0.6463], ["O", 0.0708, 0.1915, 0.645], ["O", 0.8222, 0.5133, 0.6995], ["O", 0.8249, 0.1379, 0.673], ["O", 0.799, 0.7708, 0.4771], ["O", 0.4203, 0.4253, 0.8931], ["Al", 0.5739, 0.5821, 0.616], ["Al", 0.6803, 0.8753, 0.9144], ["O", 0.9049, 0.8545, 0.9841], ["O", 0.1233, 0.2034, 0.5607], ["Al", 0.758, 0.2568, 0.847], ["O", 0.9112, 0.9413, 0.6286], ["Si", 0.3942, 0.8969, 0.692], ["O", 0.8901, 0.3495, 0.8652], ["O", 0.1248, 0.6372, 0.4529], ["O", 0.8801, 0.6837, 0.7529], ["Al", 0.5246, 0.4355, 0.7131], ["Al", 0.7636, 0.0145, 0.6961], ["O", 0.9048, 0.1384, 0.5826], ["Al", 0.9257, 0.4716, 0.8301], ["O", 0.2984, 0.9822, 0.79], ["O", 0.6017, 0.5715, 0.8927], ["O", 0.6557, 0.701, 0.637], ["O", 0.8618, 0.9186, 0.7263], ["O", 0.3426, 0.5769, 0.5206], ["O", 0.1692, 0.467, 0.4962], ["O", 0.1104, 0.6935, 0.9791], ["O", 0.4422, 0.9746, 0.4695], ["O", 0.0466, 0.0268, 0.7785], ["O", 0.0512, 0.2411, 0.7364], ["O", 0.2701, 0.977, 0.9531], ["Si", 0.6264, 0.7857, 0.6754], ["O", 0.3889, 0.9818, 0.6525], ["Al", 0.8543, 0.3442, 0.92], ["Al", 0.7578, 0.4181, 0.6651], ["Al", 0.9126, 0.1945, 0.636], ["O", 0.7316, 0.9973, 0.9526], ["O", 0.6634, 0.7454, 0.7215], ["Al", 0.209, 0.6519, 0.5049], ["O", 0.4702, 0.7738, 0.6783], ["O", 0.8556, 0.1663, 0.8064], ["O", 0.6416, 0.3824, 0.8412], ["O", 0.0277, 0.3561, 0.8009], ["O", 0.9795, 0.9066, 0.5449], ["Al", 0.4426, 0.829, 0.9015], ["Si", 0.8789, 0.5426, 0.744], ["O", 0.3788, 0.41, 0.4481], ["O", 0.066, 0.9999, 0.691], ["O", 0.5147, 0.1909, 0.888], ["O", 0.2491, 0.6273, 0.7907], ["Al", 0.1586, 0.129, 0.5018], ["O", 0.4708, 0.3819, 0.5265], ["Al", 0.5316, 0.0612, 0.8564], ["O", 0.7296, 0.9073, 0.7918], ["O", 0.6285, 0.1094, 0.4436], ["Al", 0.8683, 0.9742, 0.5775], ["O", 0.244, 0.5174, 0.9483], ["O", 0.9417, 0.8419, 0.8631], ["Si", 0.0888, 0.3804, 0.7556], ["O", 0.1452, 0.0929, 0.4455], ["O", 0.8566, 0.3413, 0.6284], ["Al", 0.2882, 0.3827, 0.9197], ["O", 0.2195, 0.9888, 0.523], ["O", 0.8146, 0.5576, 0.8679], ["Si", 0.9808, 0.2147, 0.5471], ["Al", 0.2347, 0.6886, 0.9417], ["Al", 0.4015, 0.6296, 0.7866], ["O", 0.4444, 0.5071, 0.7535], ["O", 0.0849, 0.7785, 0.7467], ["Al", 0.7269, 0.605, 0.9207], ["Al", 0.268, 0.0408, 0.9049], ["Al", 0.0093, 0.1873, 0.7926], ["O", 0.7642, 0.9582, 0.5393], ["O", 0.1388, 0.8317, 0.8242], ["Al", 0.7881, 0.3993, 0.5823], ["O", 0.5793, 0.5255, 0.4728], ["O", 0.522, 0.9734, 0.8103], ["O", 0.2768, 0.1546, 0.6933], ["O", 0.121, 0.1395, 0.9835], ["O", 0.5487, 0.831, 0.9449], ["Al", 0.3507, 0.8986, 0.5037], ["O", 0.9982, 0.1668, 0.5016], ["O", 0.155, 0.1739, 0.823], ["Al", 0.4514, 0.5771, 0.88], ["O", 0.5657, 0.1869, 0.9679], ["O", 0.8252, 0.4751, 0.7853], ["O", 0.6866, 0.4671, 0.6169], ["Al", 0.4185, 0.6724, 0.5565], ["O", 0.2685, 0.853, 0.7079], ["Al", 0.1233, 0.154, 0.6962], ["Al", 0.1117, 0.6967, 0.7956], ["Al", 0.1317, 0.8847, 0.5549], ["Si", 0.5742, 0.4811, 0.5217], ["Si", 0.2346, 0.2676, 0.8516], ["Al", 0.3737, 0.365, 0.7717], ["Al", 0.5874, 0.2076, 0.7125], ["Al", 0.6623, 0.5481, 0.8401], ["O", 0.1588, 0.7352, 0.5464], ["O", 0.4163, 0.6362, 0.6097], ["O", 0.9513, 0.9492, 0.4626], ["O", 0.0233, 0.4981, 0.7375], ["O", 0.3666, 0.3011, 0.8241], ["O", 0.4793, 0.2934, 0.7404], ["Al", 0.7278, 0.0714, 0.7891], ["O", 0.4639, 0.78, 0.785], ["Al", 0.0171, 0.9214, 0.7385]]}, "definitions": "The barrier for holes is the channel's valence edge less the insulator's, and that for electrons is the insulator's conduction edge less the channel's. By our own rule, the glass's valence edge passes over one filled level for every 20 anions, which in oxides usually puts it 0.2 to 0.7 eV under the highest, and with nitrogen can put it further. Its conduction edge passes over up to as many empty levels that are spread over fewer than ten atoms.", "run_times": ["r²SCAN and HSE06 on the channel's crystal in our DFT code (8 atoms): 40 s on 16 vCPUs (AMD EPYC).", "melt, quench and vibrations of the glass with PET-MAD, 6 runs (117 atoms): 1,820 to 1,961 s each on 4 vCPUs (AMD EPYC).", "r²SCAN relaxation of the glass in our DFT code, 6 runs (117 atoms): 81 to 266 s each on 16 vCPUs (AMD EPYC).", "levels of the glass in our DFT code, once with HSE06 and twice with dielectric-dependent PBE0, 6 runs (117 atoms): 115 to 319 s each on 16 vCPUs (AMD EPYC).", "melt and quench of the insulator on the channel with PET-MAD, 10 runs (247 atoms): 644 to 1,574 s each on 16 vCPUs (AMD EPYC, Intel Xeon).", "r²SCAN relaxation of the stack in our DFT code, 10 runs (247 atoms): 149 to 341 s each on 16 vCPUs (AMD EPYC, Intel Xeon)."]}